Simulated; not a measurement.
{"formula": "Ga2O3", "space_group": "Pbcn", "property": "spin–orbit splittings at the band edges", "method": {"name": "r²SCAN with spin–orbit coupling", "program": "dft", "known_error": "In our tests on 11 semiconductors with no atom heavier than tellurium, r²SCAN's split-off energies were typically 5% under the measured ones (in Carrier and Wei, arXiv:cond-mat/0403409), while its gaps are usually too narrow, and its spin splittings have had only one test against measurement (Sakano et al., arXiv:1205.3005)."}, "notes": ["The bands, and so the gap, were made self-consistent with spin–orbit coupling, with no atom moved.", "The crystal has an inversion, which with time reversal keeps every level twofold, so no band's spins are split.", "Coordinates of k are in the reciprocal axes of the conventional cell.", "The remaining notes are on the crystal's structure and ground state.", "The gap in r²SCAN is typically 20 to 30% too narrow, by our tests."], "caution": "The crystal's structure or ground state is in some doubt; see the notes after the results.", "values": {"r²SCAN_gap_without_the_coupling_eV": 3.25, "r²SCAN_gap_with_the_coupling_eV": 3.25, "valence_top_at": "near k = (0.24, 0, 0.18)", "conduction_bottom_at": "Γ", "valence_spin_splitting_meV": 0, "valence_spin_splitting_coefficient_α_eV_Å": 0, "conduction_spin_splitting_meV": 0, "conduction_spin_splitting_coefficient_α_eV_Å": 0}, "measured": ["Measured on Ga2O3 (β, C2/m): band gap 4.7 eV.", "Measured on Ga2O3 (C2/m): band gap 4.8 eV.", "Measured on Ga2O3 (C2/m): band gap 4.9 eV (bulk)."], "structure": {"cell": {"a": 7.35, "b": 4.996, "c": 5.11}, "sites": [["Ga", "8d", 0.1138, 0.2473, 0.0286], ["O", "4c", 0, 0.9526, 0.25], ["O", "8d", 0.1537, 0.3925, 0.3972]], "relaxed_in": "r²SCAN", "starting_structure": "a calculated one from the Materials Cloud three-dimensional crystals database, as copied in the data set Massive Atomic Diversity"}, "ground_state": {"method": "r²SCAN", "program": "dft", "energy_above_hull_meV_per_atom": 77, "magnetic_order": "none"}, "notes_on_the_results": {"notes": ["Without the coupling, neither edge is a threefold level that lies clear of the other bands, so no split-off energy is given.", "The remaining notes are on the crystal's structure and ground state.", "The crystal lies 77 meV per atom above another structure of this formula, a measured one (COD 2004987) in space group C2/m."]}, "run_times": {"this_property": ["r²SCAN+SOC single point with band energies (20 atoms, 75 k-points, with a search for the band edges): 4.3 min on 16 vCPUs (AMD EPYC)."]}}